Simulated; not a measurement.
{"film": "amorphous In–Ga oxide (In:Ga = 1:2)", "defect": "an added O₂ molecule", "series": "O₂ molecules in amorphous In–Ga oxide (In:Ga = 1:2), from site to site", "method": "Plane-wave PAW DFT in our DFT code, at the one k-point (¼, ¼, ¼) and at the film's own fixed lattice. r²SCAN found the structures, with the middle of a smooth cutoff at 330 eV in the searches and then at 540 eV. HSE06, DD-PBE0 and HISS are single points at those structures, at 510 eV. DD-PBE0 has 1/ε∞ = 0.284 of exact exchange, by the film's calculated ε∞, and HISS is a double range-separated hybrid. An even number of electrons was relaxed without spin, and then tested for a lower magnetic state in r²SCAN, but not in the hybrids. \"HSE06, relaxed\" is no single point, but has each structure converged again in HSE06. At each charge DFT relaxed starting structures about the site. Where a first round of those gave a form of the wanted sort, with an even number of electrons, a learned potential proposed more. The lowest form of that sort was taken, which needn't be the lowest in the cell. Where hops were searched, it then settled, step by step, into any lower minimum that it reaches with its charge kept, either over less than 0.2 eV or, if that minimum is no hop away, by a way no higher than its lowest hop. The film wasn't annealed about it. The two added O stay bonded: as a molecule at 0, a superoxide at −1 and a peroxide at −2. Unlike other even forms, the molecule was relaxed with spin, as a triplet, and has to keep at least 1.4 of its spin of 2 on its own atoms. Two separate added O may lie lower, and so may the charge −4, as two oxide ions. The first starts lay within about 3.5 Å of the chosen O, and were followed wherever they relaxed to. No dispersion correction was added, which would lower a molecule's energy in the film. Its turning and rattling are treated as harmonic vibrations, which is crude in a wide void. A formation energy has the Fermi level at the same method's conduction edge, counts O from ½O₂ at rest, and has Kumagai and Oba's correction for a charge's images. A level (q/q′) is the Fermi level at which those charges' lowest forms tie. Unless they say otherwise, levels are counted from the same method's conduction edge in the perfect cell, with its atoms at rest, so a positive one is in the band. The valence edge is that cell's highest filled level, and a level under it means that the holes would rather be in the band. Two charges' forms may lie at different places, and what is calculated from both then includes the energy of that move. The edges are from a 2×2×2 mesh through Γ. Electrons that spread over more than a quarter of the atoms are the band's, and give no value. Atoms' charges and spins, lengths and harmonic wavenumbers are r²SCAN's, the last with all but the defect's own atoms held. A free energy adds the ideal gases, those atoms' modes and an O₂'s spin states, less the chosen O's three modes for each O of the film that those atoms include or replace, and no other change in the film's vibrations or edges. To see whether the glass itself had relaxed, each of r²SCAN's forms was undone and relaxed, which can miss a gain. A form one hop away wasn't, and may include one. It's the end of a hop that was recorded, and others may end lower. In, Ga and Zn count as bonded to O, F or N within 2.65, 2.35 and 2.5 Å, and to Cl within 0.35 more. Two anions are bonded within 2.1 Å, or 2.3 with Cl. A metal's count of O leaves out an added O₂. Its bond to O is broken or made if it passes that length by 0.15 Å on both sides. Coordinates are in Å from the middle of the defect's anions, or from the O that has most of a lone hole, as are a form's distances to the chosen site and to other forms. The film's change leaves out any atom that is added or taken out, with its bonds.", "film's_making": "The film is modelled by 8 cubic, periodic and stoichiometric cells of 180 atoms, with no surface and no hydrogen of their own. A learned potential cooled each from a melt, at 10 K/ps from 1,900 to 700 K, at no pressure. r²SCAN relaxed the cells to zero pressure, though a cube keeps a shear stress of about 1 GPa, and aged them: it put a vacancy (neutral, and +2) or a proton at each O, or a hydride beside each metal atom, relaxed, undid that and relaxed again, and kept any form that was over 0.04 eV lower with no O–O or metal–metal bond. A wider search can still find lower ones. A sputtered or ALD film isn't made so, and its structure may differ.", "known_errors": "At 30 sites of ten such defects in three compositions, r²SCAN's search was repeated with up to twice the starts and other random shakes. Of their 55 forms, 51 kept their energy within 0.05 eV. The other four differed by 0.3 to 0.5 eV (20 to 35% of r²SCAN's mean gap), two each way, so a search can miss a lower form. In cells four times as large, relaxed again in r²SCAN at the lower cutoff and with no new search, 55 formation energies moved by 0.13 eV, and 39 levels by 0.12 (root mean squares; both about 9% of that gap). Those of charged added O, of two holes and of two trapped electrons moved by up to 0.5. At the same structures, 16 r²SCAN levels differed in VASP by 0.04 eV, and 47 formation energies by 0.08 (root mean squares; 3 and 6% of that gap). From each method's conduction edge, 27 two-electron levels of added O, and of N, F or Cl in an O's place, lay on average 0.60 eV higher in r²SCAN than in the RPA with G₀W₀'s edge, and 0.42 higher in HSE06 (20 and 14% of G₀W₀'s gap). DD-PBE0's and HISS's differed from the RPA's by 2 and 4% of it (root mean squares).", "lab_check": "No energy or level of this defect in an amorphous film was compared with a measurement, so those and their trends with composition are unchecked. We found no sound measured energy of a peroxide of In, Ga or Zn. In crystals, the enthalpies of making Li₂O₂, SrO₂ and BaO₂ from their metals' oxides and O₂ were compared with measured ones, at 298 K and with r²SCAN's harmonic modes. HSE06's were too high by 0.29 eV for each added O (a root mean square; 49% of their size), which misses our bar of 0.2 eV, DD-PBE0's by 49%, HISS's by 41% and r²SCAN's by 27%. HSE06's changes between metals were off by 17% of the measured changes, within our bar of 50%. HSE06's gap of amorphous InGaZnO₄ is 21% under measured ones, and DD-PBE0's and HISS's are 8 to 9% over.", "cell": {"atoms": "In24 Ga48 O108", "side_Å": 13.07, "film's_density_g/cm³": 5.82}, "site": "cell 6, site 82, an O that was chosen beside its cell's widest void", "cell's_gap_eV": {"r²SCAN": 1.98, "HSE06": 3.03, "DD-PBE0": 4.06, "HISS": 4.0, "HSE06, relaxed": 3.09}, "calculated_static_permittivity_in_the_correction": 12.8, "charges": [{"charge": "0", "starting_structures": "37, of which 3 shared their charge with a band, or had another spin on the molecule", "it_is": "a triplet O₂ molecule", "bonds": ["O–O at 1.220 Å"], "its_anions": [{"atom": "O", "its_metals_(and_how_many_O_each_has)": "none", "Bader_charge_e": -0.17, "spin": 0.76}, {"atom": "O", "its_metals_(and_how_many_O_each_has)": "none", "Bader_charge_e": -0.03, "spin": 0.93}], "from_the_chosen_site_Å": 5.24, "film's_change": {"furthest_move": "O by 0.64 Å", "move_over_0.5_Å": "1 O"}, "its_own_atoms'_wavenumbers_cm⁻¹": [1448, 313, 265, 202, 174, 149], "formation_energy_eV": {"r²SCAN": 1.42, "HSE06": 1.95, "DD-PBE0": 1.92, "HISS": 1.86, "HSE06, relaxed": 1.92}, "to_add_for_a_free_energy_eV": {"against": "0.2 bar of O₂", "100 °C": 0.68, "250 °C": 0.94}}, {"charge": "−1", "starting_structures": "14", "it_is": "a superoxide ion", "bonds": ["O–O at 1.323 Å"], "its_anions": [{"atom": "O", "its_metals_(and_how_many_O_each_has)": "Ga at 2.27 Å (4 O)", "Bader_charge_e": -0.47, "spin": 0.38}, {"atom": "O", "its_metals_(and_how_many_O_each_has)": "Ga at 2.08 Å (4 O)", "Bader_charge_e": -0.35, "spin": 0.52}], "from_the_chosen_site_Å": 5.36, "film's_change": {"furthest_move": "O by 0.77 Å", "move_over_0.5_Å": "1 O"}, "atoms_within_3.5_Å_xyz": "O -0.14 0.39 0.51; O 0.14 -0.39 -0.51; Ga 1.96 -1.34 -0.15; O -2.25 -1.16 -0.04; Ga -2.36 0.32 1.04; O 2.59 0.45 -0.11; O 1.11 -1.89 1.51; O -1.07 1.66 -1.91; Ga 2.00 1.47 1.31; Ga 0.26 -0.72 2.72; Ga 0.04 2.79 -0.92; O -1.51 -0.05 2.69; Ga -2.05 -1.48 -1.83; O 1.09 2.88 0.58; O 1.33 -2.64 -1.41; O 1.30 0.76 2.91; O 1.93 -0.01 -2.76; O -0.70 -1.21 -3.10; O -2.79 2.03 0.37", "its_own_atoms'_wavenumbers_cm⁻¹": [1170, 466, 301, 272, 233, 224], "highest_filled_Kohn–Sham_level,_where_it's_over_the_valence_edge_and_lies_at_the_defect,_from_the_conduction_edge_eV": {"r²SCAN": -1.36, "HSE06": -2.56, "DD-PBE0": -3.63, "HISS": -3.65, "HSE06, relaxed": -2.44}, "formation_energy_eV": {"r²SCAN": 0.22, "HSE06": 0.47, "DD-PBE0": 0.0, "HISS": -0.07, "HSE06, relaxed": 0.42}, "of_which_the_images'_correction_in_r²SCAN_eV": 0.09, "to_add_for_a_free_energy_eV": {"against": "0.2 bar of O₂", "100 °C": 0.73}}, {"charge": "−2", "starting_structures": "40", "it_is": "a peroxide ion", "bonds": ["O–O at 1.483 Å"], "its_anions": [{"atom": "O", "its_metals_(and_how_many_O_each_has)": "Ga at 2.07 Å (4 O), Ga at 2.19 Å (4 O)", "Bader_charge_e": -0.74}, {"atom": "O", "its_metals_(and_how_many_O_each_has)": "Ga at 2.00 Å (4 O)", "Bader_charge_e": -0.69}], "from_the_chosen_site_Å": 5.08, "film's_change": {"furthest_move": "O by 0.73 Å", "move_over_0.5_Å": "2 O"}, "its_own_atoms'_wavenumbers_cm⁻¹": [861, 496, 397, 323, 288, 286], "highest_filled_Kohn–Sham_level,_where_it's_over_the_valence_edge_and_lies_at_the_defect,_from_the_conduction_edge_eV": {"r²SCAN": -1.0, "HSE06": -2.11, "DD-PBE0": -3.16, "HISS": -3.13, "HSE06, relaxed": -1.96}, "formation_energy_eV": {"r²SCAN": -0.31, "HSE06": -0.17, "DD-PBE0": -1.04, "HISS": -0.99, "HSE06, relaxed": -0.24}, "of_which_the_images'_correction_in_r²SCAN_eV": 0.42, "to_add_for_a_free_energy_eV": {"against": "0.2 bar of O₂", "100 °C": 0.77}}], "between_the_charges'_forms_in_r²SCAN_Å": {"0 and −1": 0.2, "0 and −2": 0.2, "−1 and −2": 0.3}, "levels_from_the_conduction_edge_eV": {"(0/−2)": {"r²SCAN": -0.86, "HSE06": -1.06, "DD-PBE0": -1.48, "HISS": -1.42, "HSE06, relaxed": -1.08}, "(0/−1)": {"r²SCAN": -1.2, "HSE06": -1.48, "DD-PBE0": -1.92, "HISS": -1.93, "HSE06, relaxed": -1.5}, "(−1/−2)": {"r²SCAN": -0.53, "HSE06": -0.64, "DD-PBE0": -1.04, "HISS": -0.92, "HSE06, relaxed": -0.66}}, "correlation_energy_U,_the_second_electron's_level_less_the_first's_eV": {"r²SCAN": 0.67, "HSE06": 0.85, "DD-PBE0": 0.88, "HISS": 1.01, "HSE06, relaxed": 0.84}, "stablest_of_these_charges_at_the_conduction_edge,_before_any_hop": {"r²SCAN": "−2", "HSE06": "−2", "DD-PBE0": "−2", "HISS": "−2", "HSE06, relaxed": "−2"}, "those_methods_agree_on_it": true, "note_on_the_runs": "A run of rough relaxations has up to four, with the time of all and the steps of the longest.", "run_times": ["rough r²SCAN relaxations of a search, in our DFT code, 10 runs (182 atoms): 315 to 904 s each on 8 vCPUs (AMD EPYC).", "rough r²SCAN relaxations of a search, in our DFT code, 28 runs (180 to 182 atoms): 106 to 1,860 s each on 4 vCPUs (AMD EPYC, Intel Xeon).", "relaxations with a learned potential, and not DFT, 2 runs (182 atoms): 5 to 7 s each on one shared H100.", "r²SCAN relaxation and single point, in our DFT code (182 atoms): 529 s on 16 vCPUs (AMD EPYC).", "single points in HSE06, DD-PBE0, HISS, with the search for lower states, in our DFT code, 3 runs (182 atoms): 39 to 259 s each on one H100.", "HSE06 relaxation and single point, in our DFT code, 4 runs (180 to 182 atoms): 23 to 96 s each on one H100.", "r²SCAN force constants by finite differences, in our DFT code, 4 runs (180 to 182 atoms): 280 to 1,289 s each on 8 vCPUs (AMD EPYC, Intel Xeon).", "r²SCAN relaxation and single point, in our DFT code, 3 runs (180 to 182 atoms): 192 to 460 s each on 8 vCPUs (AMD EPYC).", "the molecule O₂ in each method, in our DFT code (2 atoms): 44 s on one H200.", "single points in HSE06, DD-PBE0, HISS, with the search for lower states, in our DFT code (180 atoms): 1,153 s on 16 vCPUs (Intel Xeon).", "single points in r²SCAN, HSE06, DD-PBE0, HISS, with the search for lower states, in our DFT code (180 atoms): 3,346 s on 32 vCPUs (AMD EPYC).", "single points in HSE06, with the search for lower states, in our DFT code (180 atoms): 42 s on one H100."]}